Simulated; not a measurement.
{"formula": "V2CrFe", "space_group": "P4/mmm", "property": "magnetic moments under pressure", "method": {"name": "r²SCAN, from cells of slightly less and more volume with the shape and atoms relaxed, at 0 K", "program": "dft", "known_error": "In our tests of r²SCAN on three strongly magnetic metals, the net moment's fall with pressure was within 12% of the measured one in two of them, but three times too small in YFe₂, and in 29 crystals whose d ln m/d ln V was 1 or more, another meta-GGA found no magnetic order in half, and typically differed by a factor of two in the rest."}, "notes": ["r²SCAN can give V, Cr or Mn moments that are too large, or that the real metal lacks, and may then make it far too soft. In one test, on ten metals in which a third or more of the atoms were of those elements and had at least 1 μB, three bulk moduli were 24 to 43% below the measured ones, and the rest within 18%.", "The remaining notes are on the crystal's structure and ground state.", "r²SCAN can give a metal moments that are too large, or that the real one lacks, and can choose the wrong order."], "values": {"log_moment_slope_with_log_volume": 3.21, "hydrostatic_bulk_modulus_GPa": 114}, "structure": {"cell": {"a": 4.136, "c": 2.962}, "sites": [["V", "2e", 0, 0.5, 0.5], ["Cr", "1a", 0, 0, 0], ["Fe", "1c", 0.5, 0.5, 0]], "relaxed_in": "r²SCAN", "starting_structure": "a calculated one from the Open Quantum Materials Database"}, "ground_state": {"method": "r²SCAN", "program": "dft", "energy_above_hull_meV_per_atom": 0, "magnetic_order": "ferrimagnetic"}, "notes_on_the_results": {"notes": ["With 2% less and more volume (steps of 0.02 in ln V), and the shape and atoms relaxed, in the same magnetic order, the pressure changes by +2.36 and −2.20 GPa, which is a bulk modulus of 114 GPa. Each 1% of volume changes a by 0.34% and c by 0.32%.", "The integral of the spin density's size, which is 1.88 μB per atom, changes by −6.69% when squeezed and by +6.16% when stretched, so d ln m/d ln V is 3.21. The net moment changes by +0.014 and −0.013 μB per formula unit."]}, "run_times": {"this_property": ["r²SCAN relaxation in a fixed cell, 5 runs (4 atoms, 4,312 k-points, spin-polarised, 1 step): 9 to 11 s each on 16 vCPUs (AMD EPYC), summing to 52 s."]}}